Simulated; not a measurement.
{"formula": "NiPtGe2", "space_group": "Pmc2_1", "property": "plasma frequency and Fermi velocity", "method": {"name": "r²SCAN", "program": "The DFT code and BoltzTraP2 26.3.1", "known_error": "In our tests on 28 metals, its plasma frequencies missed the measured ones by 13% in the median and were mostly too high, most of all in the magnets Fe and FeSn, at 1.7 and 2.6 times the measured."}, "notes": ["BoltzTraP2 interpolated the bands from 287 irreducible k-points. The sums over the Fermi surface are at 300 K, without spin–orbit coupling. The plasma frequency is Drude's, unscreened. All electrons are taken to have one mean free path λ, which isn't calculated. Correlations that make electrons heavier are left out."], "caution": "The crystal's structure or ground state is in some doubt; see the notes after the results.", "values": {"plasma_frequency_eV": 4.33, "rms_fermi_velocity_1e5_m_per_s": 6.31, "resistivity_times_mean_free_path_1e-16_ohm_m2": 17.5, "lowest_plasma_frequency_eV": 3.43, "highest_plasma_frequency_eV": 4.74, "resistivity_times_mean_free_path_along_best_axis_1e-16_ohm_m2": 14.7, "resistivity_times_mean_free_path_along_worst_axis_1e-16_ohm_m2": 27.3}, "structure": {"cell": {"a": 3.569, "b": 6.026, "c": 5.526}, "sites": [["Ni", "2a", 0, 0.0497, 0], ["Pt", "2b", 0.5, 0.4344, 0.0013], ["Ge", "2a", 0, 0.3159, 0.319], ["Ge", "2b", 0.5, 0.1433, 0.6941]], "relaxed_in": "r²SCAN", "starting_structure": "a calculated one from the Open Quantum Materials Database"}, "ground_state": {"method": "r²SCAN", "program": "dft", "energy_above_hull_meV_per_atom": 9, "magnetic_order": "none"}, "notes_on_the_results": {"notes": ["The plasma frequency is 4.74 eV along a, 4.70 along c and 3.43 along b, with a root mean square of 4.33. On their own k-mesh, these sums have 0.27 states per eV and atom at the Fermi level.", "The resistivity times λ is 14.7 × 10⁻¹⁶ Ω m² along c, 15.0 along a and 27.3 along b, with a harmonic mean of 17.5.", "The remaining notes are on the crystal's structure and ground state.", "The crystal lies 9 meV per atom above another structure of this formula, one from OQMD in space group P2_1/m."]}, "run_times": {"this_property": ["r²SCAN single point with band energies (8 atoms, 400 k-points, bands at 117 k-points): 29 s on 4 vCPUs (AMD EPYC).", "r²SCAN single point with band energies, 2 runs (8 atoms, 400 k-points): 9 s (bands at 287 k-points) and 13 s (bands at 320 k-points) on 16 vCPUs (AMD EPYC).", "BoltzTraP2, band interpolation and Boltzmann transport, 2 runs (8 atoms, 5 bands): 8 s (117 irreducible k-points) and 8 s (287 irreducible k-points) on 4 vCPUs (Intel Xeon).", "Together these used 8.9 vCPU-minutes."]}}